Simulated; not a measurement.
{"formula": "Ti4NbNi5Sn5", "space_group": "R3m", "property": "electric field gradients and quadrupole couplings", "method": {"name": "r²SCAN", "program": "our DFT code", "known_error": "In our tests on 74 crystals, 83 quadrupole couplings of various elements lay typically 10% from the measured ones, and within 25% four times in five, though small ones can be far off."}, "notes": ["The gradients are for atoms at rest. Vzz is the tensor's principal value of largest size. A coupling is the size of eQVzz/h, for the isotope's tabulated quadrupole moment Q (Stone, IAEA, INDC(NDS)-0833, 2021). A site's number counts its element's sites in the structure's order.", "Spin–orbit coupling is left out, which can move the gradients at and beside Sn. In our tests it moved some heavy elements' by next to nothing, and Bi's in Bi₂Se₃ by over half."], "caution": "Some of these results are doubtful; see the notes after them.", "structure": {"cell": {"a": 4.183, "c": 51.289}, "sites": [["Ti", "3a", 0, 0, 0], ["Ti", "3a", 0, 0, 0.1988], ["Ti", "3a", 0, 0, 0.3997], ["Ti", "3a", 0, 0, 0.7993], ["Nb", "3a", 0, 0, 0.599], ["Ni", "3a", 0, 0, 0.1494], ["Ni", "3a", 0, 0, 0.3498], ["Ni", "3a", 0, 0, 0.5491], ["Ni", "3a", 0, 0, 0.7496], ["Ni", "3a", 0, 0, 0.949], ["Sn", "3a", 0, 0, 0.0995], ["Sn", "3a", 0, 0, 0.3002], ["Sn", "3a", 0, 0, 0.4991], ["Sn", "3a", 0, 0, 0.6998], ["Sn", "3a", 0, 0, 0.8983]], "relaxed_in": "r²SCAN", "starting_structure": "a guess, made by putting other elements into another crystal's structure, and relaxing or resizing it with learned potentials"}, "values": {"sites": {"Ti1": {"Vzz_1e21_V_per_m2": 0.8, "asymmetry": 0.0, "isotope": "49Ti", "quadrupole_coupling_size_MHz": 4.75, "highest_NQR_line_MHz": 1.02}, "Ti2": {"Vzz_1e21_V_per_m2": -0.11, "asymmetry": 0.0, "isotope": "49Ti", "quadrupole_coupling_size_MHz": 0.659, "highest_NQR_line_MHz": 0.141}, "Ti3": {"Vzz_1e21_V_per_m2": 0.17, "asymmetry": 0.0, "isotope": "49Ti", "quadrupole_coupling_size_MHz": 1.02, "highest_NQR_line_MHz": 0.219}, "Ti4": {"Vzz_1e21_V_per_m2": -0.1, "asymmetry": 0.0, "isotope": "49Ti", "quadrupole_coupling_size_MHz": 0.605, "highest_NQR_line_MHz": 0.13}, "Nb": {"Vzz_1e21_V_per_m2": -1.76, "asymmetry": 0.0, "Vzz_axis": "along c (towards a neighbouring Ni)", "isotope": "93Nb", "quadrupole_coupling_size_MHz": 13.6, "highest_NQR_line_MHz": 2.27}, "Ni1": {"Vzz_1e21_V_per_m2": 0.12, "asymmetry": 0.0, "isotope": "61Ni", "quadrupole_coupling_size_MHz": 0.474, "highest_NQR_line_MHz": 0.237}, "Ni2": {"Vzz_1e21_V_per_m2": 0.07, "asymmetry": 0.0, "isotope": "61Ni", "quadrupole_coupling_size_MHz": 0.285, "highest_NQR_line_MHz": 0.142}, "Ni3": {"Vzz_1e21_V_per_m2": 0.11, "asymmetry": 0.0, "isotope": "61Ni", "quadrupole_coupling_size_MHz": 0.418, "highest_NQR_line_MHz": 0.209}, "Ni4": {"Vzz_1e21_V_per_m2": -0.01}, "Ni5": {"Vzz_1e21_V_per_m2": -0.3, "asymmetry": 0.0, "isotope": "61Ni", "quadrupole_coupling_size_MHz": 1.18, "highest_NQR_line_MHz": 0.592}, "Sn1": {"Vzz_1e21_V_per_m2": 0.09, "asymmetry": 0.0}, "Sn2": {"Vzz_1e21_V_per_m2": -3.23, "asymmetry": 0.0}, "Sn3": {"Vzz_1e21_V_per_m2": 0.82, "asymmetry": 0.0}, "Sn4": {"Vzz_1e21_V_per_m2": -0.68, "asymmetry": 0.0}, "Sn5": {"Vzz_1e21_V_per_m2": 2.96, "asymmetry": 0.0}}}, "ground_state": {"method": "r²SCAN", "program": "our DFT code", "energy_above_hull_meV_per_atom": 10, "magnetic_order": "none"}, "notes_on_the_results": {"notes": ["By Löwdin's projections, Nb's d orbitals hold 4.35 electrons, and dxy + dx²−y² − (dxz + dyz)/2 − dz² is −0.07, with z along the axis of Vzz. These counts move charge from anions to cations, so they compare only between sites with like neighbours, and to about 0.03 electron. A positive imbalance makes Vzz more positive, but uneven p orbitals, which aren't counted, often outweigh it.", "The gradient at Ni1, Ni2, Ni3, Ni4 and Ni5 is less sure than the known error says. In our repeats of gradients over 0.3 × 10²¹ V/m² that passed our other checks, our DFT code's and VASP's sizes differed by over a quarter at 17 of 48 sites of Ni and 12 of 44 of Ir, against 4% of all others.", "At Ti1, Ti2, Ti3, Ti4, Ni1, Ni2, Ni3, Ni4, Ni5, Sn1, Sn2, Sn3, Sn4 and Sn5, a coarser mesh of k-points may change the gradient by up to a quarter, or by 0.04 × 10²¹ V/m² where it is small.", "At Ni4 the asymmetry comes out as 0.00, and 61Ni's coupling and highest NQR line as 0.03 and 0.015 MHz. Only Vzz is given as a value, and it shows only that the gradient is near zero, since in a metal so small a one may be mostly the k-mesh's noise.", "The remaining notes are on the crystal's structure and ground state.", "The ground state's Fermi level lies about 0.4 eV above a gap of about 0.4 eV, with 1 electron between them for every 15 atoms."]}, "run_times": {"this_property": ["Our DFT code, r²SCAN single point with electric field gradients (15 atoms, 675 k-points): 47 s on 16 vCPUs (Intel Xeon).", "Our DFT code, r²SCAN single point with electric field gradients (15 atoms, 361 k-points): 2.3 min on 4 vCPUs (Intel Xeon).", "Our DFT code, r²SCAN single point (15 atoms, 361 k-points): 2.9 min on 4 vCPUs (Intel Xeon).", "Together these used 34 vCPU-minutes."]}}